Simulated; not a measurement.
{"formula": "Sr6MgAu", "space_group": "Amm2", "property": "Bader charges", "method": {"name": "r²SCAN, with Bader's analysis of the density", "program": "our DFT code", "known_error": "In our tests on over 100 crystals, our DFT code's and VASP's mean charges of an element differed by 0.01 e in the median, and by about 0.3 e at most, in perchlorates, where our DFT code's match a calculation with all the electrons."}, "notes": ["Sites are numbered by element in the order of the structure's list, and are given only where an element's atoms differ by 0.05 e or more.", "A Bader charge is not an oxidation state: in a salt it's usually smaller, and in an alloy it also counts how the atoms share the space.", "Our own script averages the atoms' charges, and gives any maximum of the density on a bond between two like atoms of a non-metal or metalloid to those atoms.", "The values leave out spin–orbit coupling.", "The remaining notes are on the crystal's structure and ground state.", "r²SCAN can give a metal moments that are too large, or that the real one lacks, and can choose the wrong order."], "caution": "Some of these results are doubtful; see the notes after them.", "structure": {"cell": {"a": 4.397, "b": 12.142, "c": 13.872}, "sites": [["Sr", "2a", 0, 0, 0], ["Sr", "2b", 0.5, 0, 0.2564], ["Sr", "4d", 0, 0.1653, 0.7213], ["Sr", "4e", 0.5, 0.2226, 0.4773], ["Mg", "2a", 0, 0, 0.4893], ["Au", "2b", 0.5, 0, 0.6088]], "relaxed_in": "r²SCAN", "starting_structure": "a calculated one from the Alexandria database"}, "values": {"mean_charges_e": null}, "ground_state": {"method": "r²SCAN", "program": "our DFT code", "energy_above_hull_meV_per_atom": 67, "magnetic_order": "ferromagnetic", "kind_of_order_is_decided_in_this_method": false}, "notes_on_the_results": {"notes": ["A run for this analysis departs from the ground state's: a moment differs by 0.46 μB. So one of the two isn't converged, or they are in different states. For that reason its figures, which follow, don't count as the crystal's values.", "Bader charges, in e, as each element's mean: Sr +0.48, Mg −0.27 and Au −2.59.", "Where an element's atoms differ, their charges by site are: Sr1 −0.88, Sr2 +0.61, Sr3 +0.99 and Sr4 +0.58.", "The atoms' regions have mean volumes, in Å³, of: Sr 45.9, Mg 39.8 and Au 55.1.", "The remaining notes are on the crystal's structure and ground state.", "The magnetic order is undecided, since no order with opposed spins was tried."]}, "run_times": {"this_property": ["Our DFT code, r²SCAN single point with Bader charges, 2 runs (8 atoms, 224 k-points, spin-polarised): 4.3 to 5.2 min each on 16 vCPUs (AMD EPYC)."]}}